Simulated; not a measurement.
{"formula": "MoPd6Au", "space_group": "P4/mmm", "property": "Mössbauer parameters", "of": {"nucleus": "197Au"}, "method": {"name": "r²SCAN", "program": "dft", "known_error": "Those of linear gold(I) were 11 to 38% too small, and those of square-planar gold(III) up to 1.9 mm/s off, most of all where the measured one is near zero. These runs use the DFT code's usual PAW data, as the ground state did."}, "notes": ["The hyperfine field rests on the calculated magnetic order, leaves out its orbital and dipolar parts, which can be as large, and isn't given as a value. It has hardly been tested at this nucleus, and may be several times off.", "Spin–orbit coupling is left out, which can move the gradients at and beside Au. In our tests it moved some heavy elements' by next to nothing, and Bi's in Bi₂Se₃ by over half.", "The gradients are those of the magnetic state, whose order, uneven filling of the orbitals or slight distortion can give a site a gradient or an asymmetry that the structure's symmetry forbids."], "caution": "The crystal's structure or ground state is in some doubt; see the notes after the results.", "values": {"sites": {"Au": {"isomer_shift_mm_per_s": null, "quadrupole_splitting_mm_per_s": 0.57, "Vzz_1e21_V_per_m2": 5.4, "asymmetry": 0, "Vzz_axis": "along c", "contact_hyperfine_field_T": null}}}, "structure": {"cell": {"a": 3.926, "c": 7.889}, "sites": [["Mo", "1a", 0, 0, 0], ["Pd", "1c", 0.5, 0.5, 0], ["Pd", "1d", 0.5, 0.5, 0.5], ["Pd", "4i", 0, 0.5, 0.2372], ["Au", "1b", 0, 0, 0.5]], "relaxed_in": "r²SCAN", "starting_structure": "a calculated one from the Alexandria database"}, "ground_state": {"method": "r²SCAN", "program": "dft", "energy_above_hull_meV_per_atom": 0, "magnetic_order": "antiferromagnetic", "kind_of_order_is_decided_in_this_method": false}, "notes_on_the_results": {"notes": ["The parameters are for atoms at rest. Velocities are for the γ ray of 77.3 keV. The splitting has the sign of eQVzz, for the ground level's tabulated quadrupole moment Q of +547 mb (Stone, IAEA, INDC(NDS)-0833, 2021).", "At Au the isomer shift comes out as +1.73 mm/s.", "At Au the calculation gives a contact hyperfine field of zero.", "By Löwdin's projections in the DFT code, Au's d orbitals hold 9.73 electrons, and dxy + dx²−y² − (dxz + dyz)/2 − dz² is 0.00, with z along the axis of Vzz. These counts move charge from anions to cations, so they compare only between sites with like neighbours, and to about 0.03 electron. A positive imbalance makes Vzz more positive, but uneven p orbitals, which aren't counted, often outweigh it.", "The isomer shift is against a source in Pt, from the density at the nucleus by a straight line that is fitted to the measured shifts of 12 sites. It misses those by nearly a fifth of their range, so the shift isn't given as a value.", "The remaining notes are on the crystal's structure and ground state.", "The magnetic order is undecided, since the lowest states are too close to rank with confidence. DFT often gives a metal weak moments that the real one lacks, so this one's may not be real."]}, "run_times": {"this_property": ["r²SCAN single point with electric field gradients (16 atoms, 800 k-points, spin-polarised): 2.4 min on 16 vCPUs (Intel Xeon).", "r²SCAN single point with electric field gradients on a coarser k-mesh as a check, 2 runs (16 atoms, 392 k-points, spin-polarised): 4.0 to 6.4 min each on 4 vCPUs (Intel Xeon).", "r²SCAN search for the lowest filling of the orbitals with electric field gradients on a coarser k-mesh as a check (16 atoms, 392 k-points, spin-polarised): 18 min on 4 vCPUs (Intel Xeon).", "r²SCAN single point (16 atoms, 400 k-points, spin-polarised): 58 s on 16 vCPUs (AMD EPYC).", "Together these used 2.8 vCPU-hours."]}}